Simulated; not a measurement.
{"film": "amorphous In–Ga–Zn oxide (In:Ga:Zn = 1:1:2)", "defect": "an oxygen vacancy", "method": "Plane-wave PAW DFT in VASP 6.6.1, with the potentials In_d, Ga_d_GW, Zn, O and H, at 450 eV, in a periodic amorphous cell of about 72 metal atoms, made self-consistent at the one k-point (¼, ¼, ¼). Each run begins with a rough one in PBEsol, which in a charged cell gives a BRMIX warning, as it starts from neutral atoms. Every run is a single point at a structure that r²SCAN relaxed in our DFT code, in a cell that a learned potential had quenched. A defect's structure is a minimum from a search about one site. It needn't be the lowest there, nor its charge the stable one. The cell has one defect for about 100 O, and a uniform background cancels any charge. Its O are matched to the perfect film's by the least movement, which also names any vacant site, and a distance from the defect is from the nearest of that site and its H. r²SCAN and LAK are meta-GGAs, and HSE06 is a screened hybrid. A quadrupole coupling, as NMR sees it, is C_Q = eQV_zz/h, where V_zz is the largest principal value in size of the electric field gradient at the nucleus, with the atoms at rest and no spin. η is that tensor's asymmetry, from 0 to 1, and near 1 the sign of C_Q means little. Q is 2.85783 for ²H, −25.58 for ¹⁷O, 772 for ¹¹⁵In, 107 for ⁷¹Ga and 122 for ⁶⁷Zn, in mb (Pyykkö, Mol. Phys. 116, 1328, 2018), the last good to 8%. The cores are frozen, so their polarisation is left out. The atoms described are any H, any hydroxyl's O, the nearest metal to any H on metal and, where electrons are trapped, the nearby metal or pair of metals whose spheres gain most s electrons in r²SCAN. Beside an H, those must also match the metals that hold the electrons in our DFT code. If that leaves no O or no metal, the most changed one is added, which is that within 4 Å whose 1s level the defect moves most, up or down. In, Ga and Zn count as bonded to O within 2.65, 2.35 and 2.5 Å, and to H within 2.45, 2.2 and 2.25, and H to O within 1.3.", "film's_making": "The film is modelled by 8 cubic, periodic and stoichiometric cells of 162 atoms, with no surface and no hydrogen of their own. A learned potential cooled each from a melt, at 30 K/ps from 1,900 to 700 K, at no pressure. Most compositions were cooled more slowly, but those like this one then tend to crystallise. r²SCAN relaxed the cells to zero pressure, though a cube keeps a shear stress of about 1 GPa, and aged them: it put a vacancy (neutral, and +2) or a proton at each O, or a hydride beside each metal atom, relaxed, undid that and relaxed again, and kept any form that was over 0.04 eV lower with no O–O or metal–metal bond. A wider search can still find lower ones. A sputtered or ALD film isn't made so, and its structure may differ.", "known_errors": "Against PySCF's r²SCAN with all electrons in 11 small molecules, the gradients at In, Ga and Zn were on average 10 to 12% too small with the usual potentials, and 2 to 4% with semicore ones, which free the next s and p shells. With either they were about 4% too small at O, and 3% too large at H. In four cells of amorphous InGaZnO₄, semicore potentials raised In's by 10%, Ga's by 9% and Zn's by 4%. No value here is corrected for that. In five defects' cells with the usual potentials, a cutoff of 600 eV or four k-points moved an element's in r²SCAN by under 1% on average. No larger cell was tried, and no second code has repeated a film.", "lab_check": "Against seven measured couplings of Zn, Ga and O in crystalline oxides and hydroxides, r²SCAN's median miss was 20%, which misses our bar of 15%, LAK's 20% and HSE06's 18%. r²SCAN's were 20 to 26% too small at three Ga, 43% at the one Zn, and up to 17% too large at three O. With semicore potentials, which we tried afterwards, its median miss was 18%. We found none at In or H, or in a film.", "series": "Quadrupole couplings: oxygen vacancies in amorphous In–Ga–Zn oxide (In:Ga:Zn = 1:1:2)", "cell": {"name": "cell 7, site 108", "atoms_with_no_defect": "In18 Ga18 Zn36 O90", "side_Å": 12.91, "film's_density_g/cm³": 5.67}, "charge": "0", "metals_about_the_vacant_site_in_the_perfect_film": "GaZn2", "atoms_within_4_Å_of_the_defect_or_described_below,_by_their_numbers_in_this_cell,_xyz_in_Å": "the vacant site: 0.00 0.00 0.00; Zn 52: 0.17 1.53 -0.45; Ga 35: 0.09 -0.89 -1.35; Zn 58: -1.31 0.61 1.51; O 85: -0.41 2.40 1.33; O 153: -0.94 -2.45 -1.18; O 120: -1.41 2.11 -1.46; O 90: -0.67 -0.22 -2.99; O 84: 1.66 -1.76 -2.06; O 86: 1.72 2.66 -0.80; O 110: -2.82 -0.93 1.38; O 101: 1.56 -1.54 2.45; Zn 67: -2.20 -2.44 0.33; Ga 18: -2.14 0.76 -2.43; O 160: -0.94 -0.47 3.17; Zn 48: 2.72 -2.00 0.96; O 143: 3.50 -0.46 0.09; Ga 21: -0.10 -2.15 2.83; O 106: -3.30 -0.24 -1.40; Zn 51: 1.49 0.10 3.32; O 72: -3.01 1.66 1.43; O 140: -1.15 -3.23 1.79; In 5: 3.51 1.52 -0.90", "about_this_form": ["The perfect film here is a lower form of the cell, to which the search for this defect led.", "The film doesn't go back once this defect is undone, so its changes include a lasting rearrangement."], "nuclei": [{"nucleus": "¹⁷O of atom 90", "is": "the most changed O within 4 Å", "neighbours_(and_how_many_O_each_metal_has)": "Ga at 1.85 Å (4 O), Zn at 1.90 Å (4 O), Ga at 1.93 Å (3 O)", "from_the_defect_Å": 3.07, "in_the_perfect_film": "Ga at 1.87 Å (4 O), Ga at 1.87 Å (4 O), Zn at 1.92 Å (4 O)", "moved_from_there_Å": 0.1, "in_the_perfect_film_in_r²SCAN": {"C_Q_MHz": 4.95, "η": 0.25}, "C_Q_MHz": {"r²SCAN": 5.05, "LAK": 4.68, "HSE06": 5.21}, "η": {"r²SCAN": 0.27, "LAK": 0.27, "HSE06": 0.28}}, {"nucleus": "⁷¹Ga of atom 35", "is": "a metal with a share of the trapped electrons", "neighbours": "O at 1.87, 1.93 and 1.93 Å; nearest metal Zn at 2.58 Å", "from_the_defect_Å": 1.62, "in_the_perfect_film": "O at 1.82, 1.83, 1.87 and 1.89 Å; nearest metal Ga at 3.00 Å", "moved_from_there_Å": 0.26, "s_electrons_gained_in_r²SCAN": 0.1, "in_the_perfect_film_in_r²SCAN": {"C_Q_MHz": -12.3, "η": 0.85}, "C_Q_MHz": {"r²SCAN": -20.3, "LAK": -21.5, "HSE06": -21.4}, "η": {"r²SCAN": 0.22, "LAK": 0.22, "HSE06": 0.23}}], "other_atoms_within_4_Å": {"columns": "the atom (and its neighbours), its distance from the defect in Å, C_Q in MHz in the perfect film in r²SCAN, the same here in r²SCAN, LAK and HSE06, and η here in r²SCAN", "rows": ["Zn 52 (3 O, was 4 O) 1.60 -18.7 11.0 11.6 11.9 0.98", "Zn 58 (4 O) 2.09 22.1 25.9 26.1 26.1 0.39", "O 85 (InZn3) 2.78 2.01 -3.59 -3.39 -3.64 0.82", "O 153 (InGaZn) 2.88 4.04 4.15 3.89 4.31 0.63", "O 120 (GaZn2) 2.93 3.59 3.82 3.48 3.97 0.33", "O 84 (InGa2) 3.18 6.01 5.91 5.56 6.15 0.07", "O 86 (InGaZn) 3.27 5.49 5.27 4.82 5.51 0.89", "O 110 (InGaZn2) 3.27 -2.47 -2.30 -2.25 -2.36 0.65", "O 101 (GaZn2) 3.29 4.52 4.83 4.45 5.00 0.23", "Zn 67 (4 O) 3.30 34.4 21.2 21.5 21.3 0.17", "Ga 18 (4 O) 3.33 -8.3 7.1 7.0 7.5 0.94", "O 160 (Ga2Zn2, was Ga2Zn) 3.34 4.35 4.12 3.87 4.20 0.23", "Zn 48 (4 O) 3.51 15.2 -15.1 -15.4 -15.8 0.42", "O 143 (In2Zn) 3.53 5.28 5.47 4.99 5.82 0.47", "Ga 21 (4 O) 3.55 -17.6 -19.9 -19.8 -20.9 0.31", "O 106 (InGaZn) 3.59 5.16 5.81 5.51 6.00 0.61", "Zn 51 (4 O) 3.64 -32.5 46.0 46.5 47.0 0.67", "O 72 (In2Zn2) 3.72 3.45 -3.21 -2.92 -3.46 0.62", "O 140 (GaZn2) 3.87 -3.27 -2.68 -2.57 -2.81 0.46", "In 5 (6 O) 3.93 -139 142 141 -147 0.95"]}, "run_times": ["r²SCAN ground state, with core levels and field gradients, in VASP, 2 runs (161 to 162 atoms): 584 to 1,177 s each on 16 vCPUs (AMD EPYC).", "LAK ground state, with core levels and field gradients, in VASP (161 atoms): 578 s on 16 vCPUs (AMD EPYC).", "HSE06 ground state, with core levels and field gradients, in VASP (161 atoms): 3,862 s on 16 vCPUs (AMD EPYC)."]}